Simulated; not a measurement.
{"series": "Loss of NH2 from MCl2(NH2)2 as a radical, in the gas", "what_changes": "the central atom, M", "about": "These values are gathered from the members' own records, and the series may have further members that aren't given here. A pair of members is compared in the methods that have both. The methods disagree on it if two put it in opposite orders, each by more than any stated margin, and it's otherwise too close to tell if one is within that margin. Signs are counted likewise. A percentage is null where the mean size is within the margin. Agreement between methods doesn't show that they're right.", "quantities": [{"quantity": "the reaction's enthalpy at 298 K, in kJ/mol", "methods_and_checks": [{"for": ["TiCl2(NH2)2", "ZrCl2(NH2)2", "HfCl2(NH2)2"], "about": "Single points, in Gaussian bases, on PBE0-D3(BJ) structures, with shared vibrational and spin–orbit terms. CCSD(T) is in a triple-zeta basis, with MP2's correction to quadruple zeta. A member may never have been made. The check that follows covers only the members that are marked as within it. On 30 measured transition metals' bond enthalpies (nearly all to F, Cl or methyl, and none of them to Zr or Hf), ωB97M-V is off by a mean of 18 kJ/mol (4.8%), and passes the marks that were set beforehand."}, {"for": ["SiCl2(NH2)2", "GeCl2(NH2)2", "SnCl2(NH2)2"], "about": "Single points, in Gaussian bases, on PBE0-D3(BJ) structures, with shared vibrational and spin–orbit terms. CCSD(T) is in a triple-zeta basis, with MP2's correction to quadruple zeta. A member may never have been made. The check that follows covers only the members that are marked as within it. On 36 measured main-group bond enthalpies (nearly all to H, halogens or alkyls, and none of them to Ga or In), ωB97M-V is off by a mean of 10 kJ/mol (3.1%), and passes the marks that were set beforehand."}], "members": [{"member": "TiCl2(NH2)2", "ωB97M-V": 320.4, "PBE0-D3(BJ)": 326.0, "r²SCAN-D4": 344.3, "ωB97M(2)": 341.0, "CCSD(T)": 343.1}, {"member": "ZrCl2(NH2)2", "ωB97M-V": 413.5, "PBE0-D3(BJ)": 403.8, "r²SCAN-D4": 398.1, "ωB97M(2)": 414.4, "CCSD(T)": 411.0}, {"member": "HfCl2(NH2)2", "ωB97M-V": 444.2, "PBE0-D3(BJ)": 431.2, "r²SCAN-D4": 425.3, "ωB97M(2)": 445.2, "CCSD(T)": 442.5}, {"member": "SiCl2(NH2)2", "ωB97M-V": 473.1, "PBE0-D3(BJ)": 447.6, "r²SCAN-D4": 436.0, "ωB97M(2)": 473.7, "CCSD(T)": 466.3}, {"member": "GeCl2(NH2)2", "ωB97M-V": 354.5, "PBE0-D3(BJ)": 343.0, "r²SCAN-D4": 328.7, "ωB97M(2)": 366.4, "CCSD(T)": 363.5}, {"member": "SnCl2(NH2)2", "ωB97M-V": 300.8, "PBE0-D3(BJ)": 285.9, "r²SCAN-D4": 271.7, "ωB97M(2)": 309.4, "CCSD(T)": 303.7}], "agreement": {"margin": 4.0, "all methods": {"on_each_member's_sign": {"agree": 6, "disagree": 0}, "on_each_pair's_order": {"agree": 14, "disagree": 1}}, "PBE0-D3(BJ) against ωB97M-V": {"on_each_member's_sign": {"agree": 6, "disagree": 0}, "on_each_pair's_order": {"agree": 15, "disagree": 0}, "mean_difference": -11.5, "mean_absolute_difference_as_percent_of_the_mean_size": 3.5, "mean_absolute_difference_in_changes_between_members_as_percent_of_their_mean_size": 13.4}, "r²SCAN-D4 against ωB97M-V": {"on_each_member's_sign": {"agree": 6, "disagree": 0}, "on_each_pair's_order": {"agree": 14, "disagree": 1}, "mean_difference": -17.1, "mean_absolute_difference_as_percent_of_the_mean_size": 6.5, "mean_absolute_difference_in_changes_between_members_as_percent_of_their_mean_size": 27.3}, "ωB97M(2) against ωB97M-V": {"on_each_member's_sign": {"agree": 6, "disagree": 0}, "on_each_pair's_order": {"agree": 15, "disagree": 0}, "mean_difference": 7.27, "mean_absolute_difference_as_percent_of_the_mean_size": 1.9, "mean_absolute_difference_in_changes_between_members_as_percent_of_their_mean_size": 10.9}, "CCSD(T) against ωB97M-V": {"on_each_member's_sign": {"agree": 6, "disagree": 0}, "on_each_pair's_order": {"agree": 15, "disagree": 0}, "mean_difference": 3.93, "mean_absolute_difference_as_percent_of_the_mean_size": 2.0, "mean_absolute_difference_in_changes_between_members_as_percent_of_their_mean_size": 14.4}}}, {"quantity": "the length of the bond that breaks, in Å", "methods_and_checks": ["Relaxed in PBE0-D3(BJ), in the DFT code. On 33 measured gas-phase bond lengths, PBE0-D3(BJ) is off by a mean of 0.009 Å (0.5%), and passes the marks that were set beforehand."], "members": [{"member": "TiCl2(NH2)2", "PBE0-D3(BJ)": 1.857}, {"member": "ZrCl2(NH2)2", "PBE0-D3(BJ)": 2.008}, {"member": "HfCl2(NH2)2", "PBE0-D3(BJ)": 1.999}, {"member": "SiCl2(NH2)2", "PBE0-D3(BJ)": 1.689}, {"member": "GeCl2(NH2)2", "PBE0-D3(BJ)": 1.8}, {"member": "SnCl2(NH2)2", "PBE0-D3(BJ)": 1.999}]}]}